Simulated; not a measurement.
{"formula": "La3BS6", "space_group": "Cmc2_1", "property": "band gap under pressure", "method": {"name": "r²SCAN, from cells of slightly less and more volume with the shape and atoms relaxed, at 0 K", "program": "dft", "known_error": "In our tests of r²SCAN on nine mostly stiff crystals without moments, the gap's dE/d ln V was on average 1.0 eV from the measured one and its dE/dP 7 meV per GPa, though a soft crystal's error per GPa can be many times that."}, "notes": ["The remaining notes are on the crystal's structure and ground state.", "The gap in r²SCAN is typically 20 to 30% too narrow, by our tests."], "values": {"gap_slope_with_pressure_meV_per_GPa": -30.8, "gap_slope_with_log_volume_eV": 1.9, "least_direct_gap_slope_with_log_volume_eV": 1.79, "hydrostatic_bulk_modulus_GPa": 61.7}, "structure": {"cell": {"a": 11.072, "b": 13.703, "c": 6.537}, "sites": [["La", "4a", 0, 0.108, 0], ["La", "8b", 0.1845, 0.3962, 0.0666], ["B", "4a", 0, 0.3071, 0.622], ["S", "4a", 0, 0.2939, 0.3214], ["S", "4a", 0, 0.4431, 0.7262], ["S", "8b", 0.1431, 0.2472, 0.744], ["S", "8b", 0.1597, 0.0192, 0.2869]], "relaxed_in": "r²SCAN", "starting_structure": "a calculated one from the Alexandria database"}, "ground_state": {"method": "r²SCAN", "program": "dft", "energy_above_hull_meV_per_atom": 78, "band_gap_eV": 2.2, "magnetic_order": "none"}, "notes_on_the_results": {"notes": ["With 2% less and more volume (steps of 0.02 in ln V), and the shape and atoms relaxed, the pressure changes by +1.30 and −1.17 GPa, which is a bulk modulus of 61.7 GPa. Each 1% of volume changes a by 0.32%, b by 0.42% and c by 0.26%.", "The r²SCAN gap changes by −38 meV when squeezed and by +38 meV when stretched, so dE/d ln V is 1.90 eV and dE/dP is −30.8 meV per GPa.", "The least direct gap changes by −36 meV when squeezed and by +35 meV when stretched, so its dE/d ln V is 1.79 eV and its dE/dP is −29.0 meV per GPa."]}, "run_times": {"this_property": ["r²SCAN relaxation in a fixed cell, 6 runs (20 atoms, 90 k-points): from 19 s (4 steps) to 50 s (5 steps) on 16 vCPUs (AMD EPYC), summing to 3.6 min.", "r²SCAN single point with band energies, 3 runs (20 atoms, bands at 27 k-points): from 14 s to 17 s (both of those: 24 k-points) on 16 vCPUs (AMD EPYC), summing to 46 s.", "Together these used 69 vCPU-minutes."]}}